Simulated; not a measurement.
{"formula": "La2Hf2O7", "space_group": "Fd-3m", "property": "relaxed structure and ground state", "method": {"name": "r²SCANh", "program": "dft", "in_general": "The crystal is relaxed with density functional theory in a plane-wave PAW code, using r²SCANh, a hybrid of r²SCAN with a tenth of exact exchange, with spin. DFT starts from a learned potential's guess (PET-MAD or PET-OMat) where that lies near the starting structure, and from the starting structure too where the guess goes far. A few collinear magnetic orders are tried wherever a moment survives, and the relaxation keeps the starting symmetry unless such an order lowers it. All this is at 0 K, for perfectly ordered crystals, without zero-point energy, spin–orbit coupling, a Hubbard U or long-range dispersion forces. Here r²SCAN relaxes each crystal first and searches its magnetic orders. r²SCANh then relaxes it again on a coarser k-mesh, and its energy is corrected to the usual mesh by the change that r²SCAN shows between the two. That leaves an error of about 2 meV per atom in an insulator, and up to 20 in a metal. Where both functionals give a crystal no moments and a gap of over 0.15 eV, and r²SCAN shows that the coarser mesh displaces its structure, that is corrected in the same way."}, "structure": {"origin_choice": 2, "cell": {"a": 10.758}, "sites": [["La", "16c", 0, 0, 0], ["Hf", "16d", 0.5, 0.5, 0.5], ["O", "8a", 0.125, 0.125, 0.125], ["O", "48f", 0.42, 0.125, 0.125]], "relaxed_in": "r²SCANh", "starting_structure": "a calculated one from the Materials Project", "before_relaxation": {"space_group": "Fd-3m", "origin_choice": 2, "cell": {"a": 10.739}, "sites": [["La", "16c", 0, 0, 0], ["Hf", "16d", 0.5, 0.5, 0.5], ["O", "8a", 0.125, 0.125, 0.125], ["O", "48f", 0.4205, 0.125, 0.125]]}}, "values": {"volume_Å3_per_atom": 14.15, "density_g_per_cm3": 7.97, "formation_energy_eV_per_atom": -3.881, "band_gap_eV": 5.75, "least_direct_gap_eV": 5.81, "magnetic_order": "none"}, "notes_on_the_results": {"notes": ["Relaxed La₂Hf₂O₇: space group Fd-3m, 22 atoms in the primitive cell, 14.15 Å³ per atom, 7.97 g/cm³", "Neighbours: La has 8 O (2 at 2.33 and 6 at 2.64 Å, the nearest two 180° apart). Hf has 6 O at 2.09 Å [HfO₆ octahedron, angles 83 to 97°]. O1 has 4 La at 2.33 Å. O2 has 2 Hf at 2.09 Å (131° apart) and 2 La at 2.64 Å. The shortest La–La distance is 3.80 Å, La–Hf 3.80 Å and Hf–Hf 3.80 Å.", "Formation energy: −3.881 eV per atom, from double hcp La (space group P6_3/mmc), hcp Hf (space group P6_3/mmc) and O₂ molecules.", "Magnetism: no moments.", "r²SCAN had relaxed the crystal to 14.21 Å³ per atom.", "Band gap (r²SCANh): 5.75 eV, indirect, from Γ to a point near k = (0.89, 0, 0). The least direct gap is 5.81 eV, at Γ. On this structure r²SCAN's gap is 4.77 eV, and its least direct gap is 4.85 eV. Here k is in the reciprocal axes of the conventional cell."]}, "run_times": {"this_calculation": ["The learned potential PET-MAD, first guess at the structure, which DFT may not use (22 atoms): 8 s on 4 vCPUs (AMD EPYC).", "r²SCAN single point, 4 runs (22 atoms): from 7 s (2×2×2 k-mesh) to 32 s (5×5×5 k-mesh) on 4 vCPUs, summing to 65 s.", "r²SCAN relaxation (22 atoms, 3×3×3 k-mesh, 5 steps): 10 s on 4 vCPUs (Intel Xeon Platinum 8488C).", "r²SCANh relaxation (22 atoms, 2×2×2 k-mesh, 4 steps): 19 s on 16 vCPUs (AMD EPYC).", "r²SCAN single point with band energies, 3 runs (22 atoms, 3×3×3 k-mesh): from 13 s (bands at 5 k-points) to 19 s (bands at 21 k-points) on 4 vCPUs (Intel Xeon), summing to 45 s.", "r²SCANh single point with band energies (22 atoms, 16 k-points, bands at 1 k-point): 20 s on 16 vCPUs (Intel Xeon).", "Together these used 19 vCPU-minutes."]}}